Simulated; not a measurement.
{"formula": "C13H9NO3", "space_group": "P-1", "property": "refractive index and optical absorption", "method": {"name": "r²SCAN+rVV10 by independent particles, moved to HSE06's gap, without excitons, local fields, phonons or spin–orbit coupling", "program": "dft", "known_error": "In our tests on three crystals of molecules or rare-gas atoms the refractive index was 6 to 9% too high, partly because their relaxed cells are denser than the measured ones."}, "notes": ["Local fields, which are strong in a molecule or a molecular ion, would lower the index most along its bonds, and can halve the birefringence, though they hardly changed a carbonate's.", "The onsets rest on HSE06's gap, which is too narrow in such crystals, and leave out excitons, which lower a real edge and so take back much of that error, or reverse it. In our two tests, that gap lay 0.3 and 0.4 eV above the measured edge of absorption.", "Coordinates of k are in the reciprocal axes of the conventional cell.", "The remaining notes are on the crystal's structure and ground state.", "In a crystal of molecules, the gap in r²SCAN+rVV10 was typically 35 to 45% narrower than by G₀W₀ in our tests."], "values": {"refractive_index_at_long_wavelengths": 1.85, "electronic_permittivity": 3.48, "refractive_index_at_589_nm": 1.95, "refractive_index_at_589_nm_by_polarisation": {"at 13° from b": 1.61, "at 30° from a": 1.91, "at 21° from c": 2.33}, "birefringence_at_long_wavelengths": 0.523, "birefringence_at_589_nm": 0.716, "abbe_number": 9.3, "onset_of_direct_absorption_at_1_per_μm_eV": 3.22, "onset_above_band_gap_eV": 0.0, "onset_of_direct_absorption_at_10_per_μm_eV": 3.22, "direct_absorption_at_589_nm_per_μm": 0, "efficiency_of_an_ideal_solar_cell_0.5_μm_thick_by_direct_absorption_percent": 2.7}, "structure": {"cell": {"a": 6.222, "b": 6.802, "c": 12.019, "alpha": 89.56, "beta": 88.01, "gamma": 79.16}, "sites": [["C", "2i", 0.0381, 0.3199, 0.2193], ["C", "2i", 0.0282, 0.2302, 0.5827], ["C", "2i", 0.0426, 0.7909, 0.3062], ["C", "2i", 0.1061, 0.134, 0.7741], ["C", "2i", 0.1133, 0.6827, 0.6091], ["C", "2i", 0.1352, 0.7003, 0.4982], ["C", "2i", 0.2539, 0.1827, 0.5558], ["C", "2i", 0.291, 0.5563, 0.8927], ["C", "2i", 0.2907, 0.611, 0.6849], ["C", "2i", 0.2878, 0.8788, 0.0166], ["C", "2i", 0.2906, 0.7305, 0.9623], ["C", "2i", 0.3278, 0.0796, 0.7453], ["C", "2i", 0.4005, 0.1072, 0.6365], ["H", "2i", 0.0492, 0.1174, 0.8593], ["H", "2i", 0.2154, 0.7462, 0.2838], ["H", "2i", 0.211, 0.4467, 0.9366], ["H", "2i", 0.3029, 0.6541, 0.4668], ["H", "2i", 0.3134, 0.2094, 0.4725], ["H", "2i", 0.2807, 1.0142, 0.0625], ["H", "2i", 0.4432, 0.0159, 0.8073], ["H", "2i", 0.4586, 0.4839, 0.8697], ["H", "2i", 0.4263, 0.9308, 0.385], ["O", "2i", 0.0812, 0.276, 0.3285], ["O", "2i", 0.1764, 0.298, 0.1456], ["O", "2i", 0.486, 0.5605, 0.6664], ["N", "2i", 0.1829, 0.6112, 0.7884]], "relaxed_in": "r²SCAN+rVV10", "starting_structure": "a measured one from the Crystallography Open Database"}, "ground_state": {"method": "r²SCAN+rVV10", "program": "dft", "energy_above_hull_meV_per_atom": 307, "magnetic_order": "none"}, "notes_on_the_results": {"notes": ["Every transition is moved up by 0.68 eV, which makes the least direct gap 3.22 eV, as in HSE06. That is also its band gap.", "The transition across r²SCAN+rVV10's least direct gap, at the zone-boundary point k = (0, 0, 0.5), is allowed: its Kane energy 2|p|²/m is 1.25 eV, as a mean over polarisations.", "Some polarisation reaches 1 per μm at 3.22 eV, and each has done so by 4.86 eV. But they don't all reach it at once until 5.07 eV.", "Up to 10 eV, the mean ε₂, smoothed by 0.1 eV, has 6 peaks, of which the lowest in energy and the most prominent are 3.2 at 3.3 eV, 4.4 at 3.7 eV, 2.7 at 6.1 eV and 4.0 at 7.3 eV.", "The mean indices, the absorption, its onsets and the efficiency are from n and k averaged over the three principal polarisations, whose permittivities are the eigenvalues of the complex tensor. The electronic permittivity is the mean of those eigenvalues in the static limit, and so needn't be the mean index squared.", "The remaining notes are on the crystal's structure and ground state.", "Its volume ends 9% smaller than in the measured structure from which it began. The calculation leaves out thermal and zero-point expansion."]}, "run_times": {"this_property": ["HSE06 single point with band energies (52 atoms, 24 k-points, bands at 4 k-points): 26 s on 32 vCPUs (AMD EPYC).", "r²SCAN+rVV10 single point with independent-particle optics (52 atoms, 32 k-points, 207 bands, k·p interpolation between the k-points): 40 s on 16 vCPUs (AMD EPYC).", "r²SCAN+rVV10 single point with independent-particle optics (52 atoms, 32 k-points, 1 k-point for the optics, 72 empty bands): 23 s on 16 vCPUs (AMD EPYC).", "Together these used 31 vCPU-minutes."]}}